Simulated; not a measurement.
{"formula": "Sr2FeN2", "space_group": "C2/m", "property": "dielectric response", "method": {"name": "r²SCAN finite displacements for the vibrations and the Born charges, by forces and Berry phases, and HSE06 perturbation theory for the electronic permittivity, at 0 K, in its magnetic order", "program": "dft", "known_error": "In our tests of this method on magnetic insulators in which HSE06 gave a value, most of them with a U, the electronic permittivity was typically 5% from the measured one (12 crystals, whose mean errors reached 10%), and the static one typically 7% (15, many measured at room temperature, whose mean errors reached 21%)."}, "notes": ["Perturbation theory here doesn't take r²SCAN with spin, so the electronic permittivity is HSE06's, on the same structure.", "The indices and the reflectance, at normal incidence, hold well below the gap and above the vibrations, and the polarisability is by Clausius and Mossotti's relation. A single permittivity is a mean over directions, and the single index and the reflectance follow from the mean electronic permittivity. The principal indices are listed lowest first, and the birefringence is their spread.", "Tensors have x along a and y in the plane of a and b, and a Born tensor is that of the atom at its site's listed position, with a row for each direction of the field. An element's sites are numbered in the structure's order.", "The listed frequencies are harmonic, at Γ and transverse, with each degenerate set given once. Stability away from Γ wasn't calculated.", "The remaining notes are on the crystal's structure and ground state.", "r²SCAN can choose the wrong magnetic order, or give one to a crystal that really has none.", "r²SCAN puts the magnetic metals Cr, Fe and Co too low in energy beside many of their compounds, so this crystal's energy above the hull may be too high."], "caution": "Some of these results are doubtful; see the notes after them.", "values": {"static_permittivity": 16.9, "electronic_permittivity": 6.28, "ionic_permittivity": 10.6, "refractive_index": 2.51, "principal_refractive_indices": [2.366, 2.442, 2.697], "birefringence": 0.331, "reflectance_below_the_gap": 0.185, "electronic_polarisability_Å3_per_formula_unit": 13.9, "static_permittivity_tensor": [[20.7, 0, 3.3], [0, 12.8, 0], [3.3, 0, 17.2]], "electronic_permittivity_tensor": [[6.68, 0, 0.65], [0, 5.6, 0], [0.65, 0, 6.56]], "born_charges_e": [{"site": "Sr1", "mean": 2.51, "tensor": [[2.67, 0, 0.15], [0, 2.52, 0], [0.37, 0, 2.35]]}, {"site": "Sr2", "mean": 2.58, "tensor": [[2.33, 0, -0.21], [0, 2.61, 0], [-0.29, 0, 2.8]]}, {"site": "Fe", "mean": -0.2, "tensor": [[0.09, 0, 1.03], [0, -2.32, 0], [0.45, 0, 1.63]]}, {"site": "N1", "mean": -2.92, "tensor": [[-3.28, 0, -1.33], [0, -1.75, 0], [-1.02, 0, -3.74]]}, {"site": "N2", "mean": -1.96, "tensor": [[-1.81, 0, 0.35], [0, -1.04, 0], [0.48, 0, -3.04]]}], "infrared_active_frequencies_cm-1": [106, 126, 154, 159, 167, 197, 288, 315, 380, 426, 545, 582], "permittivity_that_each_adds": [3.18, 1.03, 0.42, 0.82, 1.42, 1.36, 0.43, 0.13, 0.53, 0.1, 0.85, 0.33], "other_optical_frequencies_cm-1": [102, 111, 131, 132, 143, 169, 175, 207, 239, 290, 296, 387, 432, 579, 615], "highest_polar_longitudinal_frequency_cm-1": 674}, "structure": {"cell": {"a": 11.422, "b": 5.312, "c": 7.218, "beta": 123.26}, "sites": [["Sr", "4i", 0.0478, 0, 0.279], ["Sr", "4i", 0.3189, 0, 0.9066], ["Fe", "4i", 0.3738, 0, 0.3742], ["N", "4i", 0.1924, 0, 0.1182], ["N", "4i", 0.4808, 0, 0.6853]], "relaxed_in": "r²SCAN", "starting_structure": "a calculated one from the Alexandria database"}, "ground_state": {"method": "r²SCAN", "program": "dft", "energy_above_hull_meV_per_atom": 14, "magnetic_order": "antiferromagnetic"}, "notes_on_the_results": {"notes": ["Of the 10.6 that the ions add to the mean permittivity, 3.18 comes from the vibration at 106 cm⁻¹ (kinetic energy 60% Sr, 29% Fe and 11% N), 1.42 from that at 167 cm⁻¹ (53% Fe and 44% Sr) and 1.36 from that at 197 cm⁻¹ (49% Sr, 36% Fe and 14% N). The polar vibrations' mean frequency, weighted by what each adds and taken over inverse squares, is 146 cm⁻¹.", "The lowest optical vibration's kinetic energy is 99% Sr, and the highest one's 100% N.", "Where the gap without exact exchange is narrow or closed, as it is here, HSE06's electronic permittivity can be far off.", "Whether it has a gap depends on its magnetic state, since it is a metal in at least one other that was tried.", "The structure's symmetry forbids piezoelectricity.", "For comparison, the crystal was relaxed again and calculated wholly in PBEsol, with a U of 3.5 eV on Fe. Its volume there is 1.8% smaller. Its gap on the k-mesh is then 0.84 eV. That gives a mean electronic permittivity of 7.85 and a static one of 18.5, with the lowest vibration at 103 cm⁻¹. That relaxation, and any run in PBEsol with phonons or Berry phases, count in this record's times, but not in its values.", "The remaining notes are on the crystal's structure and ground state.", "Without a U, the gap in r²SCAN of a compound with moments on an open d shell can be several times too narrow."]}, "run_times": {"this_property": ["r²SCAN finite-difference Γ-point phonons with their ground state (20 atoms, 72 k-points, spin-polarised): 19 min on 16 vCPUs (Intel Xeon).", "r²SCAN single point with Berry-phase polarisation, 21 runs (20 atoms, 7×7×7 k-mesh, spin-polarised): 41 s to 4.3 min each on 16 vCPUs, summing to 43 min.", "HSE06 single point (20 atoms, 24 k-points, spin-polarised): 65 s on 16 vCPUs (Intel Xeon).", "HSE06 DFPT permittivity and Born charges with their ground state (20 atoms, 24 k-points, further k-points of its own for the field's response, spin-polarised): 15 min on 32 vCPUs (Intel Xeon).", "PBEsol+U single point, 4 runs (20 atoms, spin-polarised): from 9 s (25 k-points, light settings) to 24 s (30 k-points) on 4 vCPUs (Intel Xeon), summing to 69 s.", "PBEsol+U single point, 2 runs (20 atoms, spin-polarised): 27 s (192 k-points) and 29 s (135 k-points) on 16 vCPUs (Intel Xeon).", "PBEsol+U search for the lowest filling of the orbitals, 2 runs (20 atoms, 9 k-points, spin-polarised, light settings): 13 to 14 s each on 4 vCPUs (Intel Xeon).", "PBEsol+U relaxation (20 atoms, 54 k-points, spin-polarised, 6 steps): 10 s on 16 vCPUs (AMD EPYC).", "PBEsol+U single point with band energies, 3 runs (20 atoms, 135 k-points, spin-polarised): from 23 s (bands at 15 k-points) to 41 s (bands at 111 k-points) on 16 vCPUs (Intel Xeon), summing to 1.7 min.", "PBEsol+U DFPT Γ-point phonons, permittivity and Born charges with their ground state (20 atoms, 72 k-points, further k-points of its own for the field's response, spin-polarised): 5.0 min on 16 vCPUs (Intel Xeon).", "Together these used 27 vCPU-hours."]}}